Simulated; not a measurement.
{"formula": "Pt3In2Bi", "space_group": "Cmcm", "property": "plasma frequency and Fermi velocity", "method": {"name": "r²SCAN", "program": "The DFT code and BoltzTraP2 26.3.1", "known_error": "In our tests on 28 metals, its plasma frequencies missed the measured ones by 13% in the median and were mostly too high, most of all in the magnets Fe and FeSn, at 1.7 and 2.6 times the measured."}, "notes": ["BoltzTraP2 interpolated the bands from 2496 irreducible k-points. The sums over the Fermi surface are at 300 K, without spin–orbit coupling. The plasma frequency is Drude's, unscreened. All electrons are taken to have one mean free path λ, which isn't calculated. Correlations that make electrons heavier are left out."], "values": {"plasma_frequency_eV": 4.99, "rms_fermi_velocity_1e5_m_per_s": 7.48, "resistivity_times_mean_free_path_1e-16_ohm_m2": 15.9, "lowest_plasma_frequency_eV": 4.57, "highest_plasma_frequency_eV": 5.29, "resistivity_times_mean_free_path_along_best_axis_1e-16_ohm_m2": 14.4, "resistivity_times_mean_free_path_along_worst_axis_1e-16_ohm_m2": 18.4}, "structure": {"cell": {"a": 12.604, "b": 7.254, "c": 5.535}, "sites": [["Pt", "4a", 0, 0, 0], ["Pt", "8e", 0.3284, 0, 0], ["In", "8g", 0.1671, 0.1664, 0.25], ["Bi", "4c", 0, 0.6684, 0.25]], "relaxed_in": "r²SCAN", "starting_structure": "a calculated one from the Alexandria database"}, "ground_state": {"method": "r²SCAN", "program": "dft", "energy_above_hull_meV_per_atom": 7, "magnetic_order": "none"}, "notes_on_the_results": {"notes": ["The plasma frequency is 5.29 eV along a, 5.08 along b and 4.57 along c, with a root mean square of 4.99. On their own k-mesh, these sums have 0.36 states per eV and atom at the Fermi level.", "The resistivity times λ is 14.4 × 10⁻¹⁶ Ω m² along a, 15.3 along b and 18.4 along c, with a harmonic mean of 15.9."]}, "run_times": {"this_property": ["r²SCAN single point with band energies, 11 runs (12 atoms, 192 k-points): from 18 s (bands at 60 k-points) to 46 s (bands at 960 k-points) on 16 vCPUs (AMD EPYC), summing to 5.7 min.", "BoltzTraP2, band interpolation and Boltzmann transport, 5 runs (12 atoms, 6 bands): from 7 s (60 irreducible k-points) to 47 s (2,496 irreducible k-points) on 4 vCPUs (AMD EPYC), summing to 78 s.", "Together these used 97 vCPU-minutes."]}}